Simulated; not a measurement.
{"formula": "AuTaF6", "space_group": "R-3", "property": "phonon spectrum", "method": {"name": "harmonic phonons by finite displacements in r²SCAN", "program": "Our DFT code for the forces and phonopy 4.13 for the interpolation, with our own scripts for the force constants and sums", "known_error": "In our tests of r²SCAN, 11 of 136 crystals with a measured structure had an imaginary mode, and in 7 crystals whose lowest mode was at 20i to 73i cm⁻¹, VASP's lay within 9 cm⁻¹ of it."}, "notes": ["The force constants are from frozen waves at 4 distinct wavevectors, on a superlattice that is at least 10 Å across.", "The LO–TO splitting is from Born charges and ε∞ found by perturbation theory in our DFT code with r²SCAN.", "The zone's boundary is listed only where a wave doubles the cell.", "The dispersion's lines are in the reciprocal axes of the conventional cell, and run from Γ up to the wave that doubles the primitive cell. A point with * is interpolated, which is least sure for the lowest branches, and can make a real mode imaginary. At ζ = 0 the longitudinal modes have their shift for that direction.", "A negative frequency is an imaginary one.", "Wavevectors q are in the reciprocal axes of the conventional cell.", "The values leave out spin–orbit coupling.", "The remaining notes are on the crystal's structure and ground state.", "In our tests on compounds of Rh, Ir, Pd, Pt or Au with oxygen or a halogen, the gap in r²SCAN was typically 30 to 50% narrower than HSE06's, which may itself be too wide.", "With spin–orbit coupling a gap in r²SCAN is usually too narrow, so it needn't be nearer the real one than the gap without."], "caution": "Some of these results are doubtful; see the notes after them.", "structure": {"cell": {"a": 5.107, "c": 17.335}, "sites": [["Au", "3a", 0, 0, 0], ["Ta", "3b", 0, 0, 0.5], ["F", "18f", 0.0084, 0.3076, 0.5644]], "relaxed_in": "r²SCAN", "starting_structure": "a calculated one from the Alexandria database"}, "values": {"has_imaginary_modes": true, "most_imaginary_frequency_cm-1": -23, "most_imaginary_at": "q = (0, 0, 3/2)", "highest_frequency_cm-1": 681, "optical_frequencies_at_gamma_cm-1": [35, 35, 63, 63, 92, 129, 132, 132, 180, 205, 205, 205, 259, 259, 283, 533, 533, 541, 541, 568, 681], "frequencies_at_zone_boundary_cm-1": {"q = (0, 0, 3/2)": [-23, -23, 25, 25, 66, 71, 91, 91, 118, 118, 146, 180, 187, 187, 231, 270, 270, 284, 507, 507, 562, 562, 660, 680], "q = (1/2, 0, 1/2)": [-16, 25, 25, 34, 45, 64, 88, 100, 106, 113, 126, 150, 209, 224, 228, 262, 264, 281, 516, 521, 566, 571, 620, 678], "q = (0, 1/2, 1)": [-11, 18, 37, 50, 52, 65, 72, 86, 98, 135, 147, 151, 211, 226, 243, 252, 266, 275, 543, 543, 551, 571, 599, 673]}, "dispersion_cm-1": {"(ζ, 0, 0)": {"ζ = 0": [0, 0, 0, 35, 57, 63, 63, 92, 129, 132, 134, 180, 205, 205, 237, 259, 259, 283, 533, 541, 541, 568, 625, 681], "ζ = 3/8*": [-8, 24, 27, 32, 41, 70, 77, 98, 102, 127, 134, 150, 207, 220, 233, 261, 267, 279, 522, 528, 558, 571, 618, 679], "ζ = 3/4*": [8, 22, 28, 43, 51, 64, 79, 88, 118, 128, 140, 159, 208, 213, 222, 266, 271, 277, 513, 539, 548, 569, 632, 677], "ζ = 1*": [-20, -20, 25, 25, 47, 83, 83, 86, 123, 123, 142, 182, 191, 191, 231, 268, 268, 284, 511, 511, 559, 559, 660, 680], "ζ = 9/8*": [-17, 20, 25, 28, 46, 73, 82, 90, 119, 130, 138, 176, 195, 201, 229, 266, 270, 282, 515, 521, 555, 560, 650, 679], "ζ = 3/2": [-11, 18, 37, 50, 52, 65, 72, 86, 98, 135, 147, 151, 211, 226, 243, 252, 266, 275, 543, 543, 551, 571, 599, 673]}, "(ζ, ζ, 0)": {"ζ = 0": [0, 0, 0, 35, 57, 63, 63, 92, 129, 132, 134, 180, 205, 205, 237, 259, 259, 283, 533, 541, 541, 568, 625, 681], "ζ = 1/6*": [-15, -7, 28, 31, 46, 67, 74, 96, 109, 128, 142, 153, 206, 214, 234, 261, 270, 276, 521, 543, 543, 572, 621, 680], "ζ = 1/4*": [8, 17, 30, 35, 51, 69, 75, 96, 101, 113, 146, 148, 207, 222, 233, 260, 271, 273, 519, 543, 548, 572, 616, 678], "ζ = 1/3*": [12, 23, 33, 44, 55, 70, 73, 92, 93, 121, 144, 149, 209, 229, 231, 261, 269, 272, 523, 542, 553, 571, 609, 676], "ζ = 1/2": [-11, 18, 37, 50, 52, 65, 72, 86, 98, 135, 147, 151, 211, 226, 243, 252, 266, 275, 543, 543, 551, 571, 599, 673]}, "(0, 0, ζ)": {"ζ = 0": [0, 0, 0, 35, 35, 63, 63, 103, 129, 132, 132, 187, 205, 205, 233, 259, 259, 283, 533, 533, 541, 541, 659, 681], "ζ = 3/8*": [-7, -7, 18, 31, 31, 68, 68, 100, 130, 130, 132, 187, 202, 202, 233, 261, 261, 283, 525, 525, 548, 548, 659, 681], "ζ = 3/4*": [-16, -16, 26, 26, 35, 77, 77, 93, 127, 127, 138, 184, 195, 195, 232, 265, 265, 283, 516, 516, 556, 556, 660, 681], "ζ = 9/8*": [-22, -22, 25, 25, 52, 82, 86, 86, 121, 121, 144, 181, 189, 189, 231, 268, 268, 284, 509, 509, 560, 560, 660, 680], "ζ = 3/2": [-23, -23, 25, 25, 66, 71, 91, 91, 118, 118, 146, 180, 187, 187, 231, 270, 270, 284, 507, 507, 562, 562, 660, 680]}}, "density_of_states": {"bin_width_cm-1": 40, "percent_of_modes": [13, 13, 10, 11, 1, 12, 12, 1, 0, 0, 0, 0, 1, 10, 5, 4, 4, 0], "percent_imaginary": 1.6}, "mean_frequency_cm-1": null, "zero_point_energy_meV_per_atom": null, "vibrational_entropy_J_per_K_mol_atoms": null, "isochoric_heat_capacity_J_per_K_mol_atoms": null}, "ground_state": {"method": "r²SCAN", "program": "our DFT code", "energy_above_hull_meV_per_atom": 104, "magnetic_order": "none"}, "notes_on_the_results": {"notes": ["There are imaginary modes at 3 of the 4 wavevectors that were calculated. The lowest calculated mode is 23i cm⁻¹ at q = (0, 0, 3/2). It has 55% of its kinetic energy on Ta and 45% on F, and moves the atoms mostly perpendicular to c. F moves furthest. So the crystal would probably distort at 0 K, unless zero-point motion prevents it. Heat can make such a structure stable, which harmonic phonons can't show.", "The optical frequencies at Γ are without the shift of the longitudinal modes, which takes none above the highest.", "The sums over the modes don't count as values, since they need every mode to be real. With every imaginary mode, which is 1.6% of all, taken as a real one of the same size, the sums over the zone give a mean frequency of 244 cm⁻¹, a zero-point energy of 45.4 meV per atom, and at 298 K an entropy of 35.6 and a heat capacity of 21.2 J/(K·mol of atoms). The lowest gap in the spectrum runs from 243 to 252 cm⁻¹.", "The remaining notes are on the crystal's structure and ground state.", "Another structure of this formula, one built by analogy with a form of AgTaF₆, in space group P4_2/mcm, lies 6 meV per atom below the crystal."]}, "run_times": {"this_property": ["Our DFT code, r²SCAN single point, 11 runs (8 atoms, 200 k-points): 9 to 36 s each on 4 vCPUs (Intel Xeon), summing to 4.0 min.", "Our DFT code, r²SCAN single point, 32 runs (16 atoms, 100 k-points): 8 to 20 s each on 16 vCPUs, summing to 7.6 min.", "Our DFT code, r²SCAN DFPT permittivity and Born charges with their ground state (8 atoms, 128 k-points, further k-points of its own for the field's response): 19 s on 16 vCPUs (Intel Xeon).", "phonopy, phonon spectrum and thermal properties from given force constants (8 atoms): 3 s on 4 vCPUs (AMD EPYC).", "phonopy, phonon density of states from given force constants (8 atoms): 2 s on 4 vCPUs (AMD EPYC).", "phonopy, phonon dispersion from given force constants (8 atoms): 2 s on 4 vCPUs (AMD EPYC).", "Together these used 2.4 vCPU-hours."]}}